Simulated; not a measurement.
{"formula": "Ca3GaSn3", "space_group": "C2/m", "property": "plasma frequency and Fermi velocity", "method": {"name": "r²SCAN", "program": "The DFT code and BoltzTraP2 26.3.1", "known_error": "In our tests on 28 metals, its plasma frequencies missed the measured ones by 13% in the median and were mostly too high, most of all in the magnets Fe and FeSn, at 1.7 and 2.6 times the measured."}, "notes": ["BoltzTraP2 interpolated the bands from 2998 irreducible k-points. The sums over the Fermi surface are at 300 K, without spin–orbit coupling. The plasma frequency is Drude's, unscreened. All electrons are taken to have one mean free path λ, which isn't calculated. Correlations that make electrons heavier are left out."], "structure": {"cell": {"a": 11.537, "b": 4.74, "c": 15.023, "beta": 107.88}, "sites": [["Ca", "4i", 0.0157, 0, 0.3804], ["Ca", "4i", 0.1034, 0, 0.9229], ["Ca", "4i", 0.2245, 0, 0.2292], ["Ga", "4i", 0.2867, 0, 0.6125], ["Sn", "4i", 0.3515, 0, 0.4491], ["Sn", "4i", 0.3855, 0, 0.9234], ["Sn", "4i", 0.4926, 0, 0.7697]], "relaxed_in": "r²SCAN", "starting_structure": "a calculated one from the Alexandria database"}, "values": {"plasma_frequency_eV": 1.84, "rms_fermi_velocity_1e5_m_per_s": 3.07, "resistivity_times_mean_free_path_1e-16_ohm_m2": 48.0, "lowest_plasma_frequency_eV": 1.53, "highest_plasma_frequency_eV": 2.02, "resistivity_times_mean_free_path_along_best_axis_1e-16_ohm_m2": 39.1, "resistivity_times_mean_free_path_along_worst_axis_1e-16_ohm_m2": 67.3}, "ground_state": {"method": "r²SCAN", "program": "dft", "energy_above_hull_meV_per_atom": 46, "magnetic_order": "none"}, "notes_on_the_results": {"notes": ["The plasma frequency is 2.02 eV at 3° from the normal to the bc plane, 1.94 along b and 1.53 at 3° from c, with a root mean square of 1.84. On their own k-mesh, these sums have 0.39 states per eV and atom at the Fermi level.", "The resistivity times λ is 39.1 × 10⁻¹⁶ Ω m² at 8° from a, 45.3 along b and 67.3 at 8° from the normal to the ab plane, with a harmonic mean of 48.0."]}, "run_times": {"this_property": ["r²SCAN single point with band energies, 10 runs (14 atoms, 120 k-points): from 21 s (bands at 64 k-points) to 93 s (bands at 1,499 k-points) on 16 vCPUs (AMD EPYC), summing to 9.7 min.", "BoltzTraP2, band interpolation and Boltzmann transport, 5 runs (14 atoms, 7 bands): from 2 s (64 irreducible k-points) to 59 s (2,998 irreducible k-points) on 4 vCPUs (AMD EPYC), summing to 73 s.", "Together these used 2.7 vCPU-hours."]}}